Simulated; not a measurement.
{"formula": "Ti2MoIr", "space_group": "Fm-3m", "property": "Mössbauer parameters", "of": {"nucleus": "193Ir"}, "method": {"name": "r²SCAN", "program": "dft", "known_error": "In our tests its isomer shifts missed 7 measured ones by 0.12 mm/s on average, of a range of 2.5, but none was in an alloy."}, "notes": ["The parameters are for atoms at rest. They are calculated with harder PAW data than usual. Velocities are for the γ ray of 73 keV.", "The isomer shift is against Ir metal, from the density at the nucleus by a straight line that is fitted to the measured shifts of 7 sites. So few sites make the known error itself unsure, and five of them are complex ions, which we calculated in salts of our own choice.", "The values leave out spin–orbit coupling."], "values": {"sites": {"Ir": {"isomer_shift_mm_per_s": 1.67, "quadrupole_splitting_mm_per_s": 0}}}, "structure": {"cell": {"a": 6.22}, "sites": [["Ti", "8c", 0.25, 0.25, 0.25], ["Mo", "4a", 0, 0, 0], ["Ir", "4b", 0.5, 0.5, 0.5]], "relaxed_in": "r²SCAN", "starting_structure": "a calculated one from the Materials Project"}, "ground_state": {"method": "r²SCAN", "program": "dft", "energy_above_hull_meV_per_atom": 0, "magnetic_order": "none"}, "notes_on_the_results": {"notes": ["By Löwdin's projections, Ir's d orbitals hold 7.91 electrons. These counts move charge from anions to cations, so they compare only between sites with like neighbours, and to about 0.03 electron."]}, "run_times": {"this_property": ["r²SCAN single point with electric field gradients, 2 runs (4 atoms, 800 eV cutoff): 39 s (19×19×19 k-mesh) and 70 s (26×26×26 k-mesh) on 4 vCPUs (Intel Xeon).", "r²SCAN single point (4 atoms, 15×15×15 k-mesh): 8 s on 4 vCPUs (AMD EPYC).", "Together these used 7.8 vCPU-minutes."]}}